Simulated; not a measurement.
{"formula": "Na", "space_group": "Im-3m", "property": "the elastic constants, and the bulk, shear and Young's moduli", "method": {"name": "small strains, starting from the crystal as relaxed in BEEF-vdW", "program": "VASP 6.6.1", "run_in": "BEEF-vdW", "as_run": ["VASP strained the relaxed crystal, in BEEF-vdW."], "in_general": "The cell is strained slightly along each independent direction, its atoms are relaxed, and the elastic constants are read from the stresses, in the ground state's own method and magnetic order. The moduli are Hill's means for a dense polycrystal at 0 K. They say how a perfect crystal gives at first, and nothing of when it yields or breaks. Our DFT code, VASP or ABINIT gives the forces and stresses, and our own scripts fit the constants to them. Outside our DFT code they also relax the atoms, and they correct VASP's stress for its cutoff."}, "notes": ["VASP strained the relaxed crystal, in BEEF-vdW."], "caution": "Some of these results are doubtful; see the notes after them.", "values": {"bulk_modulus_in_GPa": 7.5, "shear_modulus_in_GPa": 2.2, "Young's_modulus_in_GPa": 6.1}, "structure": {"cell": {"a": 4.195}, "sites": [["Na", "2a", 0, 0, 0]], "relaxed_in": "BEEF-vdW", "starting_structure": "a measured one from the Crystallography Open Database"}, "notes_on_the_results": {"notes": ["Elastic constants in GPa (atoms relaxed under strains of about 2%): C₁₁ = 8.0, C₁₂ = 7.2, C₄₄ = 5.7.", "A polycrystal, by Hill's mean: bulk modulus 7.5 GPa, shear modulus 2.2 GPa, Young's modulus 6.1 GPa, Poisson's ratio 0.37. The crystal is so anisotropic that the mean is only a rough guide, since Reuss's and Voigt's bounds put the shear modulus between 0.9 and 3.6 GPa."]}, "run_times": {"this_calculation": ["The learned potential PET-OMat, finite-difference Hessian to precondition DFT's relaxation, 2 runs (1 atom): 1 s each on 4 vCPUs (Intel Xeon).", "VASP, BEEF-vdW relaxation in a fixed cell for the elastic constants, 2 runs (1 atom, 23×23×23 k-mesh, 1 step): 2.5 to 3.1 min each on 4 vCPUs (AMD EPYC).", "Together these used 23 vCPU-minutes."]}}